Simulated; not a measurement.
{"formula": "YRu4Sb12", "space_group": "Im-3", "property": "Mössbauer parameters", "of": {"nucleus": "99Ru"}, "method": {"name": "r²SCAN", "program": "dft", "known_error": "In our tests its isomer shifts missed 11 measured ones by 0.06 mm/s on average, of a range of 1.9."}, "notes": ["The parameters are for atoms at rest. Velocities are for the γ ray of 89.4 keV. The coupling is eQVzz, for the excited level's tabulated quadrupole moment Q of +231 mb (Stone, IAEA, INDC(NDS)-0833, 2021).", "The isomer shift is against Ru metal, from the density at the nucleus by a straight line that is fitted to the measured shifts of 11 sites. Four of those are complex ions, which we calculated in salts of our own choice. We haven't compared this nucleus's calculated couplings with measured ones.", "Spin–orbit coupling is left out, which can move the gradients at and beside Sb. In our tests it moved some heavy elements' by next to nothing, and Bi's in Bi₂Se₃ by over half."], "values": {"sites": {"Ru": {"isomer_shift_mm_per_s": -0.49, "quadrupole_coupling_mm_per_s": 0.48, "Vzz_1e21_V_per_m2": 6.25, "asymmetry": 0, "Vzz_axis": "along ⟨111⟩"}}}, "structure": {"cell": {"a": 9.321}, "sites": [["Y", "2a", 0, 0, 0], ["Ru", "8c", 0.25, 0.25, 0.25], ["Sb", "24g", 0, 0.1569, 0.3395]], "relaxed_in": "r²SCAN", "starting_structure": "a calculated one from the Alexandria database"}, "ground_state": {"method": "r²SCAN", "program": "dft", "energy_above_hull_meV_per_atom": 38, "magnetic_order": "none"}, "notes_on_the_results": {"notes": ["By Löwdin's projections, Ru's d orbitals hold 7.64 electrons, and dxy + dx²−y² − (dxz + dyz)/2 − dz² is +0.03, with z along the axis of Vzz. These counts move charge from anions to cations, so they compare only between sites with like neighbours, and to about 0.03 electron. A positive imbalance makes Vzz more positive, but uneven p orbitals, which aren't counted, often outweigh it."]}, "run_times": {"this_property": ["r²SCAN single point with electric field gradients (17 atoms, 8×8×8 k-mesh): 19 s on 16 vCPUs (AMD EPYC).", "r²SCAN single point with electric field gradients (17 atoms, 6×6×6 k-mesh): 18 s on 4 vCPUs (AMD EPYC).", "r²SCAN single point (17 atoms, 6×6×6 k-mesh): 39 s on 4 vCPUs (Intel Xeon).", "Together these used 8.9 vCPU-minutes."]}}